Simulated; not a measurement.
{"formula": "Cu2HgGeS4", "space_group": "I-42m", "property": "phonon-limited carrier mobility", "of": {"carriers": "electrons"}, "method": {"name": "An attempt at the Boltzmann equation with all phonons and electron–phonon matrix elements in PBEsol at the structure given", "program": "ABINIT 10.8.3"}, "notes": ["The remaining notes are on the crystal's structure and ground state.", "The ground state's two gaps alone don't show whether spin–orbit coupling has inverted the bands.", "r²SCAN puts Cu's and Ag's filled d levels too high, so such a compound's gap is typically 0.6 to 1.1 eV too narrow, and can close."], "caution": "Some of these results are doubtful; see the notes after them.", "structure": {"cell": {"a": 5.507, "c": 10.494}, "sites": [["Cu", "4d", 0, 0.5, 0.25], ["Hg", "2a", 0, 0, 0], ["Ge", "2b", 0, 0, 0.5], ["S", "8i", 0.2251, 0.2251, 0.365]], "relaxed_in": "r²SCAN", "starting_structure": "a measured one from the Crystallography Open Database"}, "values": {"drift_mobility_300K_cm2_per_V_s": null}, "ground_state": {"method": "r²SCAN", "program": "our DFT code", "energy_above_hull_meV_per_atom": 0, "magnetic_order": "none"}, "notes_on_the_results": {"notes": ["No value is given, since we calculate the scattering in PBEsol, in which this crystal's valence and conduction bands overlap or lie under 0.1 eV apart, or else meet once spin–orbit coupling is added."], "on_the_method": {"known_error": "It leaves out defects, dopants, polarons and two-phonon scattering, and our tests, in which ten mobilities came out 0.7 to 3.2 times those measured, had no run that failed a check, as this one did."}}, "run_times": {"this_property": ["ABINIT, PBEsol search for band valleys with its ground state (8 atoms): 7.4 min on 32 vCPUs (Intel Xeon)."]}}